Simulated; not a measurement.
{"formula": "ScVO2Br2", "space_group": "Pmm2", "property": "refractive index and optical absorption", "method": {"name": "r²SCAN+U+rVV10 by independent particles, moved to HSE06's gap, without excitons, local fields, phonons or spin–orbit coupling", "program": "dft", "known_error": "We have no test on magnets, and in our tests on 54 other crystals with direct gaps over 1.2 eV, it missed the refractive index measured below the gap by 3% on average."}, "notes": ["In a magnet one shift for all transitions is crude, and those within an ion's own shell, which colour many such crystals, are missing. Local fields would lower the index and the absorption most for light polarised perpendicular to its layers. In our tests on four layered semiconductors, that index less the one within the layers was 0.2 to 0.6 too high, so a large birefringence may be half the real one, and a small one many times too small or of the wrong sign.", "The onsets share the error of HSE06's gap. In our tests on seven magnetic oxides of Ti or V, HSE06's gap was 0.9 to 2.2 eV wider than the measured one.", "The remaining notes are on the crystal's structure and ground state.", "In our tests on oxides, the gap in r²SCAN with a U missed measured ones by 0.5 eV on average, and was about as often too wide as too narrow.", "r²SCAN+U+rVV10 can choose the wrong magnetic order, or give one to a crystal that really has none."], "caution": "Some of these results are doubtful; see the notes after them.", "values": {"refractive_index_at_long_wavelengths": 1.99, "electronic_permittivity": 3.96, "refractive_index_at_589_nm": 2.04, "refractive_index_at_589_nm_by_polarisation": {"along a": 2.14, "along b": 1.95, "along c": 2.04}, "birefringence_at_long_wavelengths": 0.166, "birefringence_at_589_nm": 0.198, "abbe_number": 19, "onset_of_direct_absorption_at_1_per_μm_eV": 2.76, "onset_above_band_gap_eV": 0.11, "onset_of_direct_absorption_at_10_per_μm_eV": 4.81, "direct_absorption_at_589_nm_per_μm": 0, "efficiency_of_an_ideal_solar_cell_0.5_μm_thick_by_direct_absorption_percent": 3.9}, "structure": {"cell": {"a": 3.494, "b": 3.847, "c": 8.521}, "sites": [["Sc", "1a", 0, 0, 0], ["V", "1d", 0.5, 0.5, 0.2135], ["O", "1b", 0, 0.5, 0.0749], ["O", "1c", 0.5, 0, 0.1456], ["Br", "1b", 0, 0.5, 0.4289], ["Br", "1c", 0.5, 0, 0.7668]], "relaxed_in": "r²SCAN+U+rVV10 (U = 1 eV on V)", "starting_structure": "a calculated one from the Open Quantum Materials Database"}, "ground_state": {"method": "r²SCAN+U+rVV10", "program": "dft", "energy_above_hull_meV_per_atom": 16, "magnetic_order": "antiferromagnetic"}, "notes_on_the_results": {"notes": ["Every transition is moved up by 1.38 eV, which makes the least direct gap 2.76 eV, as in HSE06. The band gap in HSE06 is 2.65 eV, and without phonons nothing is absorbed between the two.", "The transition across r²SCAN+U+rVV10's least direct gap is weak: its Kane energy 2|p|²/m is 0.05 eV, as a mean over polarisations (0.15 along a, 0.00 along b and 0.00 along c). No transition at that point up to 3.0 eV higher has a mean Kane energy of 1 eV.", "Some polarisation reaches 1 per μm at 2.76 eV, but from 3.35 to 4.02 eV none does, and only at 4.22 eV do they all. By axis, it is first reached at 2.76 eV along a, 3.23 eV along b and 4.13 eV along c. In between, the strongest absorption falls back to 0.35 per μm, at 3.81 eV.", "Up to 10 eV, the mean ε₂, smoothed by 0.1 eV, has peaks of 5.2 at 6.9 eV and 4.9 at 9.0 eV.", "Sunlight (AM1.5G) offers 4.5 mA/cm² above the band gap of 2.65 eV, of which a film 500 nm thick on a mirror, with no reflection at its front, absorbs 1.8 by direct transitions. With only the radiative loss of a perfect absorber with that gap, a film's efficiency would be 3.9%.", "A weaker band lies below the main absorption, and the onset at 1 per μm may be either's."]}, "run_times": {"this_property": ["HSE06 single point with band energies (12 atoms, 32 k-points, bands at 2 k-points, spin-polarised): 42 s on 16 vCPUs (AMD EPYC).", "r²SCAN+U+rVV10 single point with independent-particle optics (12 atoms, 192 k-points, 96-point k-mesh for the optics, 115 bands, k·p interpolation between the k-points, spin-polarised): 72 s on 16 vCPUs (Intel Xeon).", "r²SCAN+U+rVV10 single point with independent-particle optics (12 atoms, 192 k-points, 1 k-point for the optics, 38 empty bands, spin-polarised): 34 s on 16 vCPUs (Intel Xeon).", "Together these used 39 vCPU-minutes."]}}